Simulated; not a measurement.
{"series": "A free film of antipolar orthorhombic (Pbca) Hf0.5Zr0.5O2 with (100) faces, 6 layers of cations thick, at its crystal's own lattice, with n × (HCl taken up) on each face of the cell", "what_changes": "the number n", "about": "These values are gathered from the members' own records, and the series may have further members that aren't given here. A pair of members is compared in the methods that have both. The methods disagree on it if two put it in opposite orders, each by more than any stated margin, and it's otherwise too close to tell if one is within that margin. Signs are counted likewise. A percentage is null where the mean size is within the margin. Agreement between methods doesn't show that they're right.", "quantities": [{"quantity": "the mean surface energy of its two faces, against free HCl at 0 K, in J/m²", "methods_and_checks": ["Single points, in VASP unless another code is named, on r²SCAN+rVV10 structures that the learned potential PET-MAD searched, at 0 K with static nuclei. One-shot HSE06 is HSE06's energy and levels on r²SCAN+rVV10's orbitals, without self-consistency. It hasn't been checked against measurements. A search with twice the effort, from another seed, found a lower form, by over 0.02 J/m², in 3 of 34 films with an ending or moved ions that keep their phase. The largest gain was 0.09 J/m², or 8% of their mean surface energy. The records give the forms so found, but a film with no such start may have missed as much."], "members": [{"member": "n = 1", "note": "The bare film that its change counts from is only metastable, 0.36 J/m² over one that has left the phase, in r²SCAN+rVV10.", "r²SCAN+rVV10": 0.895, "r²SCAN": 0.77, "PBEsol": 0.664, "LDA": 0.645, "one-shot HSE06": 0.723, "HSE06": 0.718}, {"member": "n = 2", "note": "The bare film that its change counts from is only metastable, 0.36 J/m² over one that has left the phase, in r²SCAN+rVV10.", "r²SCAN+rVV10": -0.243, "r²SCAN": -0.22, "PBEsol": -0.257, "LDA": -0.525, "one-shot HSE06": -0.138, "HSE06": -0.144}], "agreement": {"margin": 0.02, "all methods": {"on_each_member's_sign": {"agree": 2, "disagree": 0}, "on_each_pair's_order": {"agree": 1, "disagree": 0}}, "r²SCAN against r²SCAN+rVV10": {"on_each_member's_sign": {"agree": 2, "disagree": 0}, "on_each_pair's_order": {"agree": 1, "disagree": 0}, "mean_difference": -0.051, "mean_absolute_difference_as_percent_of_the_mean_size": 13.0, "mean_absolute_difference_in_changes_between_members_as_percent_of_their_mean_size": 13.0}, "PBEsol against r²SCAN+rVV10": {"on_each_member's_sign": {"agree": 2, "disagree": 0}, "on_each_pair's_order": {"agree": 1, "disagree": 0}, "mean_difference": -0.122, "mean_absolute_difference_as_percent_of_the_mean_size": 21.5, "mean_absolute_difference_in_changes_between_members_as_percent_of_their_mean_size": 19.1}, "LDA against r²SCAN+rVV10": {"on_each_member's_sign": {"agree": 2, "disagree": 0}, "on_each_pair's_order": {"agree": 1, "disagree": 0}, "mean_difference": -0.266, "mean_absolute_difference_as_percent_of_the_mean_size": 46.7, "mean_absolute_difference_in_changes_between_members_as_percent_of_their_mean_size": 2.8}, "one-shot HSE06 against r²SCAN+rVV10": {"on_each_member's_sign": {"agree": 2, "disagree": 0}, "on_each_pair's_order": {"agree": 1, "disagree": 0}, "mean_difference": -0.0335, "mean_absolute_difference_as_percent_of_the_mean_size": 24.3, "mean_absolute_difference_in_changes_between_members_as_percent_of_their_mean_size": 24.3}, "HSE06 against r²SCAN+rVV10": {"on_each_member's_sign": {"agree": 2, "disagree": 0}, "on_each_pair's_order": {"agree": 1, "disagree": 0}, "mean_difference": -0.039, "mean_absolute_difference_as_percent_of_the_mean_size": 24.3, "mean_absolute_difference_in_changes_between_members_as_percent_of_their_mean_size": 24.3}}}, {"quantity": "the film's energy over the compound's usual crystal, against free HCl at 0 K, in meV per cation", "methods_and_checks": ["Single points, in VASP unless another code is named, on r²SCAN+rVV10 structures that the learned potential PET-MAD searched, at 0 K with static nuclei. One-shot HSE06 is HSE06's energy and levels on r²SCAN+rVV10's orbitals, without self-consistency. It hasn't been checked against measurements. A search with twice the effort, from another seed, found a lower form, by over 0.02 J/m², in 3 of 34 films with an ending or moved ions that keep their phase. The largest gain was 0.09 J/m², or 8% of their mean surface energy. The records give the forms so found, but a film with no such start may have missed as much."], "members": [{"member": "n = 1", "note": "The bare film that its change counts from is only metastable, 0.36 J/m² over one that has left the phase, in r²SCAN+rVV10.", "r²SCAN+rVV10": 268.4, "r²SCAN": 253.3, "PBEsol": 224.2, "LDA": 204.8, "one-shot HSE06": 254.4, "HSE06": 253.5}, {"member": "n = 2", "note": "The bare film that its change counts from is only metastable, 0.36 J/m² over one that has left the phase, in r²SCAN+rVV10.", "r²SCAN+rVV10": -45.4, "r²SCAN": -19.8, "PBEsol": -29.9, "LDA": -118.0, "one-shot HSE06": 16.6, "HSE06": 15.7}], "agreement": {"margin": 3.0, "all methods": {"on_each_member's_sign": {"agree": 1, "disagree": 1}, "on_each_pair's_order": {"agree": 1, "disagree": 0}}, "r²SCAN against r²SCAN+rVV10": {"on_each_member's_sign": {"agree": 2, "disagree": 0}, "on_each_pair's_order": {"agree": 1, "disagree": 0}, "mean_difference": 5.25, "mean_absolute_difference_as_percent_of_the_mean_size": 13.0, "mean_absolute_difference_in_changes_between_members_as_percent_of_their_mean_size": 13.0}, "PBEsol against r²SCAN+rVV10": {"on_each_member's_sign": {"agree": 2, "disagree": 0}, "on_each_pair's_order": {"agree": 1, "disagree": 0}, "mean_difference": -14.3, "mean_absolute_difference_as_percent_of_the_mean_size": 19.0, "mean_absolute_difference_in_changes_between_members_as_percent_of_their_mean_size": 19.0}, "LDA against r²SCAN+rVV10": {"on_each_member's_sign": {"agree": 2, "disagree": 0}, "on_each_pair's_order": {"agree": 1, "disagree": 0}, "mean_difference": -68.1, "mean_absolute_difference_as_percent_of_the_mean_size": 43.4, "mean_absolute_difference_in_changes_between_members_as_percent_of_their_mean_size": 2.9}, "one-shot HSE06 against r²SCAN+rVV10": {"on_each_member's_sign": {"agree": 1, "disagree": 1}, "on_each_pair's_order": {"agree": 1, "disagree": 0}, "mean_difference": 24.0, "mean_absolute_difference_as_percent_of_the_mean_size": 24.2, "mean_absolute_difference_in_changes_between_members_as_percent_of_their_mean_size": 24.2}, "HSE06 against r²SCAN+rVV10": {"on_each_member's_sign": {"agree": 1, "disagree": 1}, "on_each_pair's_order": {"agree": 1, "disagree": 0}, "mean_difference": 23.1, "mean_absolute_difference_as_percent_of_the_mean_size": 24.2, "mean_absolute_difference_in_changes_between_members_as_percent_of_their_mean_size": 24.2}}}, {"quantity": "the film's gap, in eV", "methods_and_checks": ["Single points, in VASP unless another code is named, on r²SCAN+rVV10 structures that the learned potential PET-MAD searched, at 0 K with static nuclei. One-shot HSE06 is HSE06's energy and levels on r²SCAN+rVV10's orbitals, without self-consistency. The crystals' ionisation energies in HSE06, one-shot or self-consistent, against 9 from photoemission on oxides and GaN: 7% off on average (our mark is 10%), and 3 are too large in size; the changes between them are 71% off (mark 50%), and 24 of 27 go the right way. This missed our marks. A search with twice the effort, from another seed, found a lower form, by over 0.02 J/m², in 3 of 34 films with an ending or moved ions that keep their phase. The largest gain was 0.09 J/m², or 8% of their mean surface energy. The records give the forms so found, but a film with no such start may have missed as much. With hydrogen on the faces, the levels depend on which of several nearly tied arrangements is lowest. In 33 of our first 94 watered films with several forms, those within 0.1 eV of each other differed by over 0.5 eV in the vacuum's step, and by up to 1.9 eV, or 30% of an ionisation energy. One-shot gaps are wider than self-consistent ones by 10% in TiO2, 32% in CeO2, and within 5% of them in our other compounds that had both."], "members": [{"member": "n = 1", "note": "The bare film that its change counts from is only metastable, 0.36 J/m² over one that has left the phase, in r²SCAN+rVV10.", "r²SCAN+rVV10": 3.95, "one-shot HSE06": 5.11, "HSE06": 4.98}, {"member": "n = 2", "note": "The bare film that its change counts from is only metastable, 0.36 J/m² over one that has left the phase, in r²SCAN+rVV10.", "r²SCAN+rVV10": 3.77, "one-shot HSE06": 4.86, "HSE06": 4.7}], "agreement": {"margin": 0.05, "all methods": {"on_each_member's_sign": {"agree": 2, "disagree": 0}, "on_each_pair's_order": {"agree": 1, "disagree": 0}}, "one-shot HSE06 against r²SCAN+rVV10": {"on_each_member's_sign": {"agree": 2, "disagree": 0}, "on_each_pair's_order": {"agree": 1, "disagree": 0}, "mean_difference": 1.13, "mean_absolute_difference_as_percent_of_the_mean_size": 29.1, "mean_absolute_difference_in_changes_between_members_as_percent_of_their_mean_size": 38.9}, "HSE06 against r²SCAN+rVV10": {"on_each_member's_sign": {"agree": 2, "disagree": 0}, "on_each_pair's_order": {"agree": 1, "disagree": 0}, "mean_difference": 0.98, "mean_absolute_difference_as_percent_of_the_mean_size": 25.4, "mean_absolute_difference_in_changes_between_members_as_percent_of_their_mean_size": 55.6}}}, {"quantity": "the crystal's ionisation energy through the film's faces, as their mean, in eV", "methods_and_checks": ["Single points, in VASP unless another code is named, on r²SCAN+rVV10 structures that the learned potential PET-MAD searched, at 0 K with static nuclei. One-shot HSE06 is HSE06's energy and levels on r²SCAN+rVV10's orbitals, without self-consistency. The crystals' ionisation energies in HSE06, one-shot or self-consistent, against 9 from photoemission on oxides and GaN: 7% off on average (our mark is 10%), and 3 are too large in size; the changes between them are 71% off (mark 50%), and 24 of 27 go the right way. This missed our marks. A search with twice the effort, from another seed, found a lower form, by over 0.02 J/m², in 3 of 34 films with an ending or moved ions that keep their phase. The largest gain was 0.09 J/m², or 8% of their mean surface energy. The records give the forms so found, but a film with no such start may have missed as much. With hydrogen on the faces, the levels depend on which of several nearly tied arrangements is lowest. In 33 of our first 94 watered films with several forms, those within 0.1 eV of each other differed by over 0.5 eV in the vacuum's step, and by up to 1.9 eV, or 30% of an ionisation energy. One-shot gaps are wider than self-consistent ones by 10% in TiO2, 32% in CeO2, and within 5% of them in our other compounds that had both."], "members": [{"member": "n = 1", "note": "The bare film that its change counts from is only metastable, 0.36 J/m² over one that has left the phase, in r²SCAN+rVV10.", "r²SCAN+rVV10": 8.37, "one-shot HSE06": 9.13, "HSE06": 9.14}, {"member": "n = 2", "note": "The bare film that its change counts from is only metastable, 0.36 J/m² over one that has left the phase, in r²SCAN+rVV10.", "r²SCAN+rVV10": 8.86, "one-shot HSE06": 9.61, "HSE06": 9.65}], "agreement": {"margin": 0.05, "all methods": {"on_each_member's_sign": {"agree": 2, "disagree": 0}, "on_each_pair's_order": {"agree": 1, "disagree": 0}}, "one-shot HSE06 against r²SCAN+rVV10": {"on_each_member's_sign": {"agree": 2, "disagree": 0}, "on_each_pair's_order": {"agree": 1, "disagree": 0}, "mean_difference": 0.755, "mean_absolute_difference_as_percent_of_the_mean_size": 8.8, "mean_absolute_difference_in_changes_between_members_as_percent_of_their_mean_size": 2.0}, "HSE06 against r²SCAN+rVV10": {"on_each_member's_sign": {"agree": 2, "disagree": 0}, "on_each_pair's_order": {"agree": 1, "disagree": 0}, "mean_difference": 0.78, "mean_absolute_difference_as_percent_of_the_mean_size": 9.1, "mean_absolute_difference_in_changes_between_members_as_percent_of_their_mean_size": 4.1}}}, {"quantity": "the energy of the change from the bare film, against free HCl at 0 K, in eV for each (HCl taken up)", "methods_and_checks": ["Single points, in VASP unless another code is named, on r²SCAN+rVV10 structures that the learned potential PET-MAD searched, at 0 K with static nuclei. One-shot HSE06 is HSE06's energy and levels on r²SCAN+rVV10's orbitals, without self-consistency. It hasn't been checked against measurements. A search with twice the effort, from another seed, found a lower form, by over 0.02 J/m², in 3 of 34 films with an ending or moved ions that keep their phase. The largest gain was 0.09 J/m², or 8% of their mean surface energy. The records give the forms so found, but a film with no such start may have missed as much."], "members": [{"member": "n = 1", "note": "The bare film that its change counts from is only metastable, 0.36 J/m² over one that has left the phase, in r²SCAN+rVV10.", "r²SCAN+rVV10": -2.218, "r²SCAN": -2.012, "PBEsol": -1.929, "LDA": -2.328, "one-shot HSE06": -1.862, "HSE06": -1.862}, {"member": "n = 2", "note": "The bare film that its change counts from is only metastable, 0.36 J/m² over one that has left the phase, in r²SCAN+rVV10.", "r²SCAN+rVV10": -2.05, "r²SCAN": -1.825, "PBEsol": -1.727, "LDA": -2.133, "one-shot HSE06": -1.644, "HSE06": -1.645}], "agreement": {"margin": 0.03, "all methods": {"on_each_member's_sign": {"agree": 2, "disagree": 0}, "on_each_pair's_order": {"agree": 1, "disagree": 0}}, "r²SCAN against r²SCAN+rVV10": {"on_each_member's_sign": {"agree": 2, "disagree": 0}, "on_each_pair's_order": {"agree": 1, "disagree": 0}, "mean_difference": 0.215, "mean_absolute_difference_as_percent_of_the_mean_size": 10.1, "mean_absolute_difference_in_changes_between_members_as_percent_of_their_mean_size": 11.3}, "PBEsol against r²SCAN+rVV10": {"on_each_member's_sign": {"agree": 2, "disagree": 0}, "on_each_pair's_order": {"agree": 1, "disagree": 0}, "mean_difference": 0.306, "mean_absolute_difference_as_percent_of_the_mean_size": 14.3, "mean_absolute_difference_in_changes_between_members_as_percent_of_their_mean_size": 20.2}, "LDA against r²SCAN+rVV10": {"on_each_member's_sign": {"agree": 2, "disagree": 0}, "on_each_pair's_order": {"agree": 1, "disagree": 0}, "mean_difference": -0.0965, "mean_absolute_difference_as_percent_of_the_mean_size": 4.5, "mean_absolute_difference_in_changes_between_members_as_percent_of_their_mean_size": 16.1}, "one-shot HSE06 against r²SCAN+rVV10": {"on_each_member's_sign": {"agree": 2, "disagree": 0}, "on_each_pair's_order": {"agree": 1, "disagree": 0}, "mean_difference": 0.381, "mean_absolute_difference_as_percent_of_the_mean_size": 17.9, "mean_absolute_difference_in_changes_between_members_as_percent_of_their_mean_size": 29.8}, "HSE06 against r²SCAN+rVV10": {"on_each_member's_sign": {"agree": 2, "disagree": 0}, "on_each_pair's_order": {"agree": 1, "disagree": 0}, "mean_difference": 0.38, "mean_absolute_difference_as_percent_of_the_mean_size": 17.8, "mean_absolute_difference_in_changes_between_members_as_percent_of_their_mean_size": 29.2}}}, {"quantity": "the mean surface stress, in N/m", "methods_and_checks": ["Single points, in VASP unless another code is named, on r²SCAN+rVV10 structures that the learned potential PET-MAD searched, at 0 K with static nuclei. One-shot HSE06 is HSE06's energy and levels on r²SCAN+rVV10's orbitals, without self-consistency. It hasn't been checked against measurements. A search with twice the effort, from another seed, found a lower form, by over 0.02 J/m², in 3 of 34 films with an ending or moved ions that keep their phase. The largest gain was 0.09 J/m², or 8% of their mean surface energy. The records give the forms so found, but a film with no such start may have missed as much."], "members": [{"member": "n = 1", "note": "The bare film that its change counts from is only metastable, 0.36 J/m² over one that has left the phase, in r²SCAN+rVV10.", "r²SCAN+rVV10": -1.2}, {"member": "n = 2", "note": "The bare film that its change counts from is only metastable, 0.36 J/m² over one that has left the phase, in r²SCAN+rVV10.", "r²SCAN+rVV10": -2.14}]}]}